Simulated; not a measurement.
{"formula": "CoNb3Se8", "space_group": "Pmm2", "property": "band gap", "method": {"name": "HSE06, without phonons or spin–orbit coupling", "program": "dft", "known_error": "In our tests HSE06 left no gap in two magnets that are measured to have one of about 1 eV or more."}, "notes": ["The calculation keeps the crystal's symmetry, so it could miss a gap that needs orbitals or charges to order, or atoms to pair.", "Spin–orbit coupling, which is left out, can open a gap in a partly filled 4d or 5d shell.", "The remaining notes are on the crystal's structure and ground state.", "Without a U, r²SCAN+rVV10 can turn an insulating sulfide or selenide with moments into a metal, as r²SCAN did GaV₄S₈ in our tests, though most such metals had no gap in HSE06 either.", "r²SCAN+rVV10 can give a metal moments that are too large, or that the real one lacks, and can choose the wrong order."], "caution": "Some of these results are doubtful; see the notes after them.", "values": {"band_gap_eV": 0.0}, "structure": {"cell": {"a": 3.467, "b": 24.591, "c": 6}, "sites": [["Co", "1a", 0, 0, 0], ["Co", "1c", 0.5, 0, 0.4562], ["Nb", "1b", 0, 0.5, 0.3118], ["Nb", "1d", 0.5, 0.5, 0.8118], ["Nb", "2g", 0, 0.2413, 0.3114], ["Nb", "2h", 0.5, 0.2415, 0.8117], ["Se", "2g", 0, 0.0563, 0.3164], ["Se", "2g", 0, 0.1732, 0.6457], ["Se", "2g", 0, 0.3087, 0.6447], ["Se", "2g", 0, 0.4322, 0.9784], ["Se", "2h", 0.5, 0.0501, 0.8037], ["Se", "2h", 0.5, 0.1732, 0.1443], ["Se", "2h", 0.5, 0.3086, 0.1452], ["Se", "2h", 0.5, 0.4322, 0.4784]], "relaxed_in": "r²SCAN+rVV10", "starting_structure": "a calculated one, made by putting other elements into a structure from the Materials Project or the Crystallography Open Database and relaxing it with the learned potential PET-OMat"}, "ground_state": {"method": "r²SCAN+rVV10", "program": "dft", "energy_above_hull_meV_per_atom": 57, "band_gap_eV": 0.0, "magnetic_order": "ferrimagnetic", "kind_of_order_is_decided_in_this_method": false}, "notes_on_the_results": {"notes": ["Neither spin has a gap at the Fermi level in HSE06.", "The moments change markedly in HSE06: one on Co is 1.58 μB, against 0.43 μB in r²SCAN+rVV10.", "The remaining notes are on the crystal's structure and ground state.", "The crystal's relaxation began in space group P-6m2 with 12 atoms in the primitive cell, and didn't keep that symmetry.", "The magnetic order is undecided, since the lowest states are too close to rank with confidence."]}, "run_times": {"this_property": ["HSE06 single point with band energies, 2 runs (24 atoms, 42 k-points, bands at 12 k-points, spin-polarised): 3.9 to 4.7 min each on 32 vCPUs (AMD EPYC).", "PBEsol+U single point, 6 runs (24 atoms, 15 k-points, spin-polarised): 28 s to 2.6 min each on 4 vCPUs, summing to 6.6 min.", "PBEsol+U search for the lowest filling of the orbitals (24 atoms, 15 k-points, spin-polarised, light settings): 4.8 min on 16 vCPUs (AMD EPYC).", "Together these used 6.3 vCPU-hours."]}}